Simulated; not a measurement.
{"formula": "C20H28Na2O26Zn", "space_group": "C2/m", "property": "band gap", "method": {"name": "HSE06, without phonons or spin–orbit coupling, but for the values that name the coupling", "program": "dft", "known_error": "In our tests on 150 semiconductors to which it gave 1 to 4 eV, HSE06 missed the measured gap by 0.3 eV on average, and was up to about 1 eV too narrow in ionic ones."}, "notes": ["Coordinates of k are in the reciprocal axes of the conventional cell."], "structure": {"cell": {"a": 6.992, "b": 20.226, "c": 10.229, "beta": 101.96}, "sites": [["Na", "4i", 0.3166, 0, 0.327], ["Zn", "2a", 0, 0, 0], ["H", "4h", 0, 0.1258, 0.5], ["H", "4h", 0, 0.3664, 0.5], ["H", "8j", 0.0832, 0.3727, 0.0635], ["H", "8j", 0.0883, 0.1301, 0.0607], ["H", "8j", 0.1035, 0.0391, 0.7765], ["H", "8j", 0.1302, 0.461, 0.94], ["H", "8j", 0.2169, 0.2486, 0.1582], ["H", "8j", 0.2251, 0.4617, 0.3993], ["C", "4h", 0, 0.1791, 0.5], ["C", "4h", 0, 0.3129, 0.5], ["C", "8j", 0.101, 0.2111, 0.6141], ["C", "8j", 0.1005, 0.281, 0.6142], ["C", "8j", 0.2005, 0.1645, 0.7233], ["C", "8j", 0.1983, 0.3286, 0.7218], ["O", "4g", 0, 0.1011, 0], ["O", "4g", 0, 0.4025, 0], ["O", "4i", 0.0346, 0, 0.7999], ["O", "4i", 0.3012, 0, 0.0868], ["O", "4i", 0.3274, 0, 0.5625], ["O", "8j", 0.1963, 0.1042, 0.6991], ["O", "8j", 0.1963, 0.3879, 0.6985], ["O", "8j", 0.2161, 0.1943, 0.1618], ["O", "8j", 0.2148, 0.3121, 0.1637]], "relaxed_in": "r²SCAN+rVV10", "starting_structure": "a measured one from the Crystallography Open Database"}, "values": {"band_gap_eV": 3.56, "gap_type": "direct", "valence_top_at": "zone-boundary point k = (0, 0, 0.5)", "conduction_bottom_at": "zone-boundary point k = (0, 0, 0.5)", "least_direct_gap_eV": 3.56, "band_gap_with_spin_orbit_eV": 3.56}, "ground_state": {"method": "r²SCAN+rVV10", "program": "dft", "energy_above_hull_meV_per_atom": 89, "band_gap_eV": 2.86, "magnetic_order": "none"}, "notes_on_the_results": {"notes": ["The valence bands are as high at Γ, to within 0.01 eV.", "Spin–orbit coupling doesn't change the gap in r²SCAN on this structure, and so is taken not to change HSE06's.", "The remaining notes are on the crystal's structure and ground state.", "Its volume ends 5% smaller than in the measured structure from which it began. The calculation leaves out thermal and zero-point expansion."]}, "run_times": {"this_property": ["HSE06 single point with band energies (77 atoms, 20 k-points, bands at 3 k-points): 49 s on 32 vCPUs (AMD EPYC).", "r²SCAN single point, 2 runs (77 atoms): 10 s (16 k-points) and 18 s (60 k-points) on 16 vCPUs (AMD EPYC).", "r²SCAN single point with band energies, 2 runs (77 atoms, 16 k-points): 14 s (bands at 21 k-points) and 43 s (bands at 63 k-points) on 16 vCPUs (AMD EPYC).", "r²SCAN+SOC single point with band energies (77 atoms, 16 k-points, with a search for the band edges over many further k-points): 46 s on 16 vCPUs (AMD EPYC).", "Together these used 61 vCPU-minutes.", "Of these, the runs added for a study of the band edges with spin–orbit coupling (methods run: r²SCAN, r²SCAN+SOC) used 35 vCPU-minutes.", "A calculation may also rest on runs that weren't added for it."]}}